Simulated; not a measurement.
{"formula": "La4C2N5", "space_group": "C2/m", "property": "relaxed structure and formation energy", "method": {"name": "r²SCAN", "program": "dft", "known_error": "On compounds other than oxides and halides in our tests, it missed measured formation enthalpies by 0.06 eV per atom and volumes by 1.6% on average. Its competing phases and elements may have used any of our builds. Put on one zero, their energies agreed within 0.13 meV per atom in nine of ten, but about one magnetic run in fifty ended in another state."}, "notes": ["A learned potential took the relaxation's first steps, and DFT finished it. No distortion of lower symmetry was looked for, except any that an order of spins or orbitals brings, so the crystal may be unstable against one.", "The hull is built from a list of measured and predicted phases of these elements, in the same method. Most of those were relaxed by a learned potential and then loosely by DFT, which in a few left the potential's cell as it was.", "The states at the Fermi level are averaged over about 0.1 eV.", "A label such as La1 counts that element's sites, in the structure's order.", "The formation energy is relative to double hcp La, graphite and N₂ molecules.", "Our list of phases has no other structure of this formula, so none was compared."], "structure": {"cell": {"a": 12.345, "b": 3.758, "c": 8.996, "beta": 130.05}, "sites": [["La", "4i", 0.077, 0, 0.3397], ["La", "4i", 0.3093, 0, 0.8865], ["C", "4i", 0.425, 0, 0.4068], ["N", "2a", 0, 0, 0], ["N", "4i", 0.3101, 0, 0.4064], ["N", "4i", 0.3927, 0, 0.2229]], "relaxed_in": "r²SCAN", "before_relaxation": {"source": "a calculated one from the Open Quantum Materials Database", "space_group": "C2/m", "cell": {"a": 12.327, "b": 3.729, "c": 8.991, "beta": 130.04}, "sites": [["La", "4i", 0.0774, 0, 0.3396], ["La", "4i", 0.3099, 0, 0.8873], ["C", "4i", 0.4246, 0, 0.4064], ["N", "2a", 0, 0, 0], ["N", "4i", 0.3096, 0, 0.4065], ["N", "4i", 0.3923, 0, 0.2223]]}}, "values": {"formation_energy_eV_per_atom": -1.165, "energy_above_hull_meV_per_atom": 40, "cohesive_energy_eV_per_atom": 6.16, "band_gap_eV": 0.0, "states_at_fermi_level_per_eV_per_atom": 0.25, "unenhanced_sommerfeld_coefficient_mJ_per_K2_per_mol_of_atoms": 0.59, "density_g_per_cm3": 6.75, "volume_Å3_per_atom": 14.52, "magnetic_order": "none", "dimensions_of_bonding": 3, "is_polar": false, "nearest_neighbours_Å": {"C–N": 1.42, "La–N": 2.49}, "neighbours": {"La1": "6 N at 2.53 to 2.60 Å, 4 C (2 at 2.97 and 2 at 2.98 Å) and 10 La at 3.65 to 3.79 Å", "La2": "7 N at 2.49 to 2.77 Å, 2 C at 3.01 Å and 11 La at 3.65 to 3.79 Å", "C": "2 N at 1.42 and 1.43 Å, 1 C at 1.50 Å and 6 La (2 at 2.97, 2 at 2.98 and 2 at 3.01 Å)", "N1": "6 La (2 at 2.55 and 4 at 2.65 Å)", "N2": "1 C at 1.42 Å and 5 La (1 at 2.53, 2 at 2.57 and 2 at 2.77 Å)", "N3": "1 C at 1.43 Å and 5 La (1 at 2.49, 2 at 2.60 and 2 at 2.75 Å)"}, "lowest_mixture_of_other_formulas": [{"formula": "LaN", "space_group": "I4mm", "share_of_atoms": 0.636, "formation_energy_eV_per_atom": -1.531, "structure_is_from": "our own calculations"}, {"formula": "La2(CN2)3", "space_group": "C2/m", "share_of_atoms": 0.25, "formation_energy_eV_per_atom": -0.923, "structure_is_by_analogy": true}, {"formula": "C", "share_of_atoms": 0.114}], "energy_above_that_mixture_meV_per_atom": 40}, "notes_on_the_results": {"notes": ["Through its 6 N, La1 shares edges with 10 La, and corners with 5 La (La–N–La 175 to 180°). Through its 7 N, La2 shares faces with 2 La, edges with 9 La, and corners with 6 La. That count leaves out C.", "The LaN in the mixture lies 12 meV per atom below a measured form, which is in space group Fm-3m (COD 1537959).", "The relaxed crystal is itself among the listed phases, one from OQMD.", "No lower state came from starting with parallel spins."]}, "run_times": {"relaxation_and_ground_state": ["The learned potential PET-MAD, first guess at the structure, which DFT may not use (11 atoms): 11 s on 4 vCPUs (AMD EPYC).", "r²SCAN single point, 2 runs (11 atoms): 9 s (225 k-points, light settings) and 13 s (72 k-points, spin-polarised) on 4 vCPUs (AMD EPYC).", "r²SCAN single point, 3 runs (11 atoms): from 7 s (225 k-points, spin-polarised, light settings) to 12 s (648 k-points) on 16 vCPUs (AMD EPYC), summing to 27 s.", "r²SCAN relaxation (11 atoms, 288 k-points, 6 steps): 12 s on 16 vCPUs (AMD EPYC).", "r²SCAN single point with band energies (11 atoms, 288 k-points, bands at 377 k-points): 12 s on 16 vCPUs (AMD EPYC).", "Together these used 16 vCPU-minutes."]}}